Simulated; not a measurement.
{"formula": "Rb3Cu2NiF9", "space_group": "P-3m1", "property": "relaxed structure and formation energy", "method": {"name": "r²SCAN+U (U = 2.4 eV on Ni)", "program": "dft", "known_error": "On oxides and halides with a U in our tests, it missed measured formation enthalpies by 0.03 eV per atom and volumes by 1% on average. Its competing phases and elements may have used any of our builds. Put on one zero, their energies agreed within 0.13 meV per atom in nine of ten, but about one magnetic run in fifty ended in another state."}, "notes": ["A learned potential took the relaxation's first steps, and DFT finished it. No distortion of lower symmetry was looked for, except any that an order of spins or orbitals brings, so the crystal may be unstable against one.", "The hull is built from a list of measured and predicted phases of these elements, in the same method. Most of those were relaxed by a learned potential and then loosely by DFT, which in a few left the potential's cell as it was.", "The energies of the metals with a U, and of O₂, F₂ and Cl₂, each have a shift that is fitted to measured formation enthalpies.", "In our tests on fluorides of Cr and Co, the method favoured the metal's higher valence by about 0.2 eV per metal atom, which bears on the energy above the hull.", "A label such as Rb1 counts that element's sites, in the structure's order.", "The formation energy is relative to bcc Rb, fcc Cu, Ni's fitted energy and F₂'s fitted energy.", "Our list of phases has no other structure of this formula, so none was compared.", "r²SCAN+U can choose the wrong magnetic order, or give one to a crystal that really has none."], "caution": "Some of these results are doubtful; see the notes after them.", "values": {"formation_energy_eV_per_atom": -2.447, "energy_above_hull_meV_per_atom": 30, "band_gap_eV": 0.0, "states_at_fermi_level_per_eV_per_atom": 0.11, "unenhanced_sommerfeld_coefficient_mJ_per_K2_per_mol_of_atoms": 0.25, "density_g_per_cm3": 5.03, "volume_Å3_per_atom": 13.5, "magnetic_order": "ferrimagnetic", "kind_of_order_is_decided_in_this_method": true, "net_moment_μB_per_formula_unit": 0.0, "dimensions_of_bonding": 3, "is_polar": false, "nearest_neighbours_Å": {"Cu–F": 2.03, "Ni–F": 2.03, "Rb–F": 2.87}, "neighbours": {"Rb1": "12 F (6 at 2.87 and 6 at 2.88 Å) [RbF₁₂ cuboctahedron]", "Rb2": "12 F (9 at 2.88 and 3 at 2.89 Å) [RbF₁₂ cuboctahedron]", "Cu": "6 F (3 at 2.03 and 3 at 2.05 Å) [CuF₆ octahedron]", "Ni": "6 F at 2.03 Å [NiF₆ octahedron]", "F1": "2 Cu at 2.03 Å (180° apart) and 4 Rb (2 at 2.88 and 2 at 2.89 Å)", "F2": "1 Ni at 2.03 Å, 1 Cu at 2.05 Å (Ni–F–Cu 180°) and 4 Rb (1 at 2.87 and 3 at 2.88 Å)"}, "shortest_distances_of_other_pairs_Å": {"Rb–Cu": 3.52, "Rb–Ni": 3.52}, "lowest_mixture_of_other_formulas": [{"formula": "RbCuF3", "space_group": "I4/mcm", "share_of_atoms": 0.667, "formation_energy_eV_per_atom": -2.392, "structure_is_from": "the Materials Project"}, {"formula": "RbNiF3", "space_group": "P6_3/mmc", "share_of_atoms": 0.333, "formation_energy_eV_per_atom": -2.647, "structure_is_from": "the Materials Project"}], "energy_above_that_mixture_meV_per_atom": 30}, "structure": {"cell": {"a": 5.759, "c": 7.051}, "sites": [["Rb", "1a", 0, 0, 0], ["Rb", "2d", "1/3", "2/3", 0.3349], ["Cu", "2d", "1/3", "2/3", 0.8352], ["Ni", "1b", 0, 0, 0.5], ["F", "3e", 0.5, 0, 0], ["F", "6i", 0.1657, 0.8343, 0.6666]], "relaxed_in": "r²SCAN+U (U = 2.4 eV on Ni)", "before_relaxation": {"source": "a calculated one from the Alexandria database", "space_group": "P-3m1", "cell": {"a": 5.859, "c": 7.176}, "sites": [["Rb", "1a", 0, 0, 0], ["Rb", "2d", "1/3", "2/3", 0.336], ["Cu", "2d", "1/3", "2/3", 0.836], ["Ni", "1b", 0, 0, 0.5], ["F", "3e", 0.5, 0, 0], ["F", "6i", 0.1659, 0.8341, 0.6671]]}}, "notes_on_the_results": {"notes": ["The states at the Fermi level are averaged over about 0.1 eV. Its bands overlap so little that this average may be what gives it most of them, so they and the Sommerfeld coefficient are only rough.", "Through its 6 F, Cu shares corners with 3 Cu (Cu–F–Cu 180°) and 3 Ni. Through its 6 F, Ni shares corners with 6 Cu. That count leaves out Rb.", "The Cu ions lie on a symmetry axis and, by a rough count from the net moment, may have their d level partly filled, and no run started from a Jahn–Teller distortion that alternates from ion to ion. So r²SCAN+U could have missed a gap that needs such a distortion, or an order of the orbitals or charges.", "Occupations of the d shells' natural orbitals, out of 1 for each spin, with U = 2.4 eV on Ni: Ni, majority 1.00 × 3, 0.99 × 2 and minority 1.00 × 3, 0.11 × 2.", "The electrons with a U may settle in several states, and this is the lowest that a search found in this cell.", "It has no gap, as the valence and conduction bands overlap, by at least 0.17 eV.", "The crystal comes out as a metal with its U, which suits insulators: a U favours moments, and an order of charges or orbitals that would open a gap can be missed."]}, "run_times": {"relaxation_and_ground_state": ["The learned potential PET-OMat, first guess at the structure, which DFT may not use (15 atoms): 11 s on 4 vCPUs (Intel Xeon).", "r²SCAN+U single point, 7 runs (15 atoms): from 9 s (36 k-points, spin-polarised, light settings) to 39 s (4×4×4 k-mesh, spin-polarised) on 4 vCPUs (Intel Xeon), summing to 2.0 min.", "r²SCAN+U single point, 9 runs (spin-polarised): from 6 s to 22 s (both of those: 30 atoms, 72 k-points, light settings) on 16 vCPUs, summing to 2.0 min.", "r²SCAN+U search for the lowest filling of the orbitals, 2 runs (15 atoms, 18 k-points, spin-polarised, light settings): 11 to 26 s each on 4 vCPUs (Intel Xeon).", "r²SCAN+U relaxation, 2 runs (15 atoms, spin-polarised, 5 steps): 9 s (243 k-points) and 13 s (100 k-points) on 16 vCPUs.", "r²SCAN+U single point (15 atoms, 144 k-points, spin-polarised, light settings): 64 s on 4 vCPUs (Intel Xeon).", "r²SCAN+U single point with band energies, 3 runs (15 atoms, 525 k-points, spin-polarised): from 21 s (bands at 8 k-points) to 33 s (bands at 131 k-points) on 16 vCPUs, summing to 77 s.", "Together these used 74 vCPU-minutes."]}}